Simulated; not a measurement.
{"formula": "Y2MnInC", "space_group": "P4/mmm", "property": "optical response and colour of a metal", "method": {"name": "r²SCAN", "program": "dft", "known_error": "In our tests on 21 metals, its reflectance near 633 nm missed the measured one by 4 percentage points in the median, but by 19 to 28 in copper, TiN and AuAl₂, and in an earlier test by 38 in VN."}, "notes": ["The spectrum is that of independent particles, without local fields or spin–orbit coupling. The free electrons' damping isn't calculated, but taken as 0.1 eV. The transitions between bands are smeared by 0.1 eV, and their lifetimes, which would smooth peaks and dips, are left out.", "A reflectance is a flat surface's at normal incidence, and the colour is that of its mirror reflection in daylight. They and ε are means over polarisations. The film is free-standing and has that mean ε, and the sunlight is AM1.5G. The sphere is far smaller than the wavelength, and a value for a range is a mean over photon energy.", "These are the figures of the magnetic order that is given, and can change much with that order. The plasma energy and colour can be far off if the moments are false.", "The lowest plasmon is taken as the first energy at which ε₁ rises through zero with an ε₂ under 2, or under 5 if that zero is sharp. The strongest peak of energy loss can lie far higher. Over 8 eV ε₁ often grazes zero, so the plasmon can be many eV wide, and another zero could have counted. Its energy hasn't been tested against measurement.", "The remaining notes are on the crystal's structure and ground state.", "r²SCAN can give a metal moments that are too large, or that the real one lacks, and can choose the wrong order."], "structure": {"cell": {"a": 5, "c": 4.038}, "sites": [["Y", "2e", 0, 0.5, 0.5], ["Mn", "1a", 0, 0, 0], ["In", "1c", 0.5, 0.5, 0], ["C", "1b", 0, 0, 0.5]], "relaxed_in": "r²SCAN", "starting_structure": "a calculated one from the Alexandria database"}, "values": {"unscreened_plasma_energy_of_free_electrons_eV": 3.24, "least_unscreened_plasma_energy_over_polarisations_eV": 2.89, "polarisation_of_plasmon_and_onset": "across c", "lowest_plasmon_eV": 13.75, "interband_onset_eV": null, "reflectance_percent": {"450 nm": 48, "550 nm": 50, "633 nm": 47, "650 nm": 48}, "permittivity_at_633_nm": {"ε1": 5.0, "ε2": 17}, "interband_ε2": {"0.5 eV": 8.1, "0.75 eV": 13, "1 eV": 25, "1.25 eV": 23, "1.5 eV": 18, "2 eV": 17, "3 eV": 12, "5 eV": 4.9}, "colour_CIELAB": {"L*": 75, "a*": -1, "b*": 1, "C*": 2}, "sunlight_absorbed_by_an_opaque_piece_percent": 50, "daylight_through_a_10_nm_film_percent": 26, "width_of_hyperbolic_range_eV": 0.0, "absorption_of_a_small_sphere_in_water_um2_per_um3": {"400 to 700 nm": 16, "700 to 1350 nm": 5.6}, "mean_interband_ε2_from_800_to_2500_nm": 18}, "ground_state": {"method": "r²SCAN", "program": "dft", "energy_above_hull_meV_per_atom": 0, "magnetic_order": "antiferromagnetic"}, "notes_on_the_results": {"notes": ["The free electrons' plasma energy is 3.24 eV (3.4 across c and 2.9 along c). The plasmon is given for light polarised across c, where the crystal conducts best. That polarisation's ε₁ first rises through zero at 0.67 eV, but with an ε₂ of 15 that is too damped to count as a plasmon. The lowest zero that is sharp, or has little loss, is the plasmon at 13.75 eV.", "Up to 8 eV, the mean ε₂ of the transitions between bands has local peaks of 25 at 1.1 eV and 6.3 at 6.2 eV. For light polarised across c, the ε₂ of the transitions between bands is already over 1 at 0.3 eV, the lowest energy that is looked at, so no onset is given. A clear window, in which it stays under 1 just above the plasmon, is looked for only where the plasmon lies under 5 eV.", "At 633 nm, depending on the polarisation, it reflects 46% across c and 50% along c, a contrast of 4 points.", "The absorption of a small sphere of it in water has no strong, clear peak between 0.5 and 5 eV, but rises to 79 μm² per μm³ by 5 eV. The sphere's plasmon needs ε₁ near −3.5 and a small ε₂.", "From 5.42 eV to 6.22 eV, ε₁ is negative for one polarisation and positive for another, and that is the widest of several such stretches. But to count as hyperbolic it has to be larger in size than ε₂ in both, and no such range is 0.05 eV wide. Within that stretch it comes nearest at 6.14 eV, where ε is −0.50 + 5.4i across c and 0.82 + 8.0i along c."]}, "run_times": {"this_property": ["r²SCAN single point with independent-particle optics (10 atoms, 432 k-points, 144 bands, k·p interpolation between the k-points, spin-polarised): 72 s on 16 vCPUs (Intel Xeon)."]}}